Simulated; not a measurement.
{"series": "A free film of polar orthorhombic (Pca2₁) HfO2 with (100) faces, at its crystal's own lattice, with 2 × (O replaced by 2 F) on each face of the cell", "what_changes": "the thickness", "about": "These values are gathered from the members' own records, and the series may have further members that aren't given here. A pair of members is compared in the methods that have both. The methods disagree on it if two put it in opposite orders, each by more than any stated margin, and it's otherwise too close to tell if one is within that margin. Signs are counted likewise. A percentage is null where the mean size is within the margin. Agreement between methods doesn't show that they're right.", "quantities": [{"quantity": "the mean surface energy of its two faces, against free HF and H2O at 0 K, in J/m²", "methods_and_checks": ["Single points, in VASP unless another code is named, on r²SCAN+rVV10 structures that the learned potential PET-MAD searched, at 0 K with static nuclei. One-shot HSE06 is HSE06's energy and levels on r²SCAN+rVV10's orbitals, without self-consistency. It hasn't been checked against measurements. A search with twice the effort, from another seed, found a lower form, by over 0.02 J/m², in 3 of 34 films with an ending or moved ions that keep their phase. The largest gain was 0.09 J/m², or 8% of their mean surface energy. The records give the forms so found, but a film with no such start may have missed as much."], "members": [{"member": "2 layers", "note": "A film that we count as having left this phase is 0.24 J/m² lower in r²SCAN+rVV10. Any faces with which it leaves its phase are passed over, so its faces needn't be those that it has at other thicknesses. Its polar shift is only rough, and can be off by up to 40% of the crystal's. It's taken from its middle cations' bonded anions alone, as the film is too thin or too rearranged for their whole cages.", "r²SCAN+rVV10": -1.095, "r²SCAN": -1.234, "PBEsol": -1.015, "LDA": -1.147, "one-shot HSE06": -1.075, "HSE06": -1.078}, {"member": "4 layers", "r²SCAN+rVV10": -1.08, "r²SCAN": -1.232, "PBEsol": -1.014, "LDA": -1.146, "one-shot HSE06": -1.074, "HSE06": -1.078}, {"member": "6 layers", "note": "The bare film that its change counts from is only metastable, 0.06 J/m² over one that has left the phase, in r²SCAN+rVV10.", "r²SCAN+rVV10": -1.079, "r²SCAN": -1.235, "PBEsol": -1.015, "LDA": -1.144, "one-shot HSE06": -1.075, "HSE06": -1.079}, {"member": "8 layers", "r²SCAN+rVV10": -1.081, "r²SCAN": -1.236, "PBEsol": -1.017, "LDA": -1.148, "one-shot HSE06": -1.077, "HSE06": -1.081}], "agreement": {"margin": 0.02, "all methods": {"on_each_member's_sign": {"agree": 4, "disagree": 0}, "on_each_pair's_order": {"agree": 0, "disagree": 0, "too_close_to_tell": 6}}, "r²SCAN against r²SCAN+rVV10": {"on_each_member's_sign": {"agree": 4, "disagree": 0}, "on_each_pair's_order": {"agree": 0, "disagree": 0, "too_close_to_tell": 6}, "mean_difference": -0.151, "mean_absolute_difference_as_percent_of_the_mean_size": 13.9, "mean_absolute_difference_in_changes_between_members_as_percent_of_their_mean_size": null}, "PBEsol against r²SCAN+rVV10": {"on_each_member's_sign": {"agree": 4, "disagree": 0}, "on_each_pair's_order": {"agree": 0, "disagree": 0, "too_close_to_tell": 6}, "mean_difference": 0.0685, "mean_absolute_difference_as_percent_of_the_mean_size": 6.3, "mean_absolute_difference_in_changes_between_members_as_percent_of_their_mean_size": null}, "LDA against r²SCAN+rVV10": {"on_each_member's_sign": {"agree": 4, "disagree": 0}, "on_each_pair's_order": {"agree": 0, "disagree": 0, "too_close_to_tell": 6}, "mean_difference": -0.0625, "mean_absolute_difference_as_percent_of_the_mean_size": 5.8, "mean_absolute_difference_in_changes_between_members_as_percent_of_their_mean_size": null}, "one-shot HSE06 against r²SCAN+rVV10": {"on_each_member's_sign": {"agree": 4, "disagree": 0}, "on_each_pair's_order": {"agree": 0, "disagree": 0, "too_close_to_tell": 6}, "mean_difference": 0.0085, "mean_absolute_difference_as_percent_of_the_mean_size": 0.8, "mean_absolute_difference_in_changes_between_members_as_percent_of_their_mean_size": null}, "HSE06 against r²SCAN+rVV10": {"on_each_member's_sign": {"agree": 4, "disagree": 0}, "on_each_pair's_order": {"agree": 0, "disagree": 0, "too_close_to_tell": 6}, "mean_difference": 0.00475, "mean_absolute_difference_as_percent_of_the_mean_size": 0.4, "mean_absolute_difference_in_changes_between_members_as_percent_of_their_mean_size": null}}}, {"quantity": "the film's energy over the compound's usual crystal, against free HF and H2O at 0 K, in meV per cation", "methods_and_checks": ["Single points, in VASP unless another code is named, on r²SCAN+rVV10 structures that the learned potential PET-MAD searched, at 0 K with static nuclei. One-shot HSE06 is HSE06's energy and levels on r²SCAN+rVV10's orbitals, without self-consistency. It hasn't been checked against measurements. A search with twice the effort, from another seed, found a lower form, by over 0.02 J/m², in 3 of 34 films with an ending or moved ions that keep their phase. The largest gain was 0.09 J/m², or 8% of their mean surface energy. The records give the forms so found, but a film with no such start may have missed as much."], "members": [{"member": "2 layers", "note": "A film that we count as having left this phase is 0.24 J/m² lower in r²SCAN+rVV10. Any faces with which it leaves its phase are passed over, so its faces needn't be those that it has at other thicknesses. Its polar shift is only rough, and can be off by up to 40% of the crystal's. It's taken from its middle cations' bonded anions alone, as the film is too thin or too rearranged for their whole cages.", "r²SCAN+rVV10": -818.5, "r²SCAN": -910.9, "PBEsol": -740.1, "LDA": -855.6, "one-shot HSE06": -775.6, "HSE06": -777.7}, {"member": "4 layers", "r²SCAN+rVV10": -381.1, "r²SCAN": -424.2, "PBEsol": -339.7, "LDA": -403.1, "one-shot HSE06": -351.6, "HSE06": -352.4}, {"member": "6 layers", "note": "The bare film that its change counts from is only metastable, 0.06 J/m² over one that has left the phase, in r²SCAN+rVV10.", "r²SCAN+rVV10": -238.9, "r²SCAN": -262.8, "PBEsol": -206.7, "LDA": -252.2, "one-shot HSE06": -210.7, "HSE06": -211.0}, {"member": "8 layers", "r²SCAN+rVV10": -168.2, "r²SCAN": -182.0, "PBEsol": -140.4, "LDA": -177.7, "one-shot HSE06": -140.4, "HSE06": -140.6}], "agreement": {"margin": 3.0, "all methods": {"on_each_member's_sign": {"agree": 4, "disagree": 0}, "on_each_pair's_order": {"agree": 6, "disagree": 0}}, "r²SCAN against r²SCAN+rVV10": {"on_each_member's_sign": {"agree": 4, "disagree": 0}, "on_each_pair's_order": {"agree": 6, "disagree": 0}, "mean_difference": -43.3, "mean_absolute_difference_as_percent_of_the_mean_size": 10.8, "mean_absolute_difference_in_changes_between_members_as_percent_of_their_mean_size": 12.2}, "PBEsol against r²SCAN+rVV10": {"on_each_member's_sign": {"agree": 4, "disagree": 0}, "on_each_pair's_order": {"agree": 6, "disagree": 0}, "mean_difference": 45.0, "mean_absolute_difference_as_percent_of_the_mean_size": 11.2, "mean_absolute_difference_in_changes_between_members_as_percent_of_their_mean_size": 7.7}, "LDA against r²SCAN+rVV10": {"on_each_member's_sign": {"agree": 4, "disagree": 0}, "on_each_pair's_order": {"agree": 6, "disagree": 0}, "mean_difference": -20.5, "mean_absolute_difference_as_percent_of_the_mean_size": 5.1, "mean_absolute_difference_in_changes_between_members_as_percent_of_their_mean_size": 4.4}, "one-shot HSE06 against r²SCAN+rVV10": {"on_each_member's_sign": {"agree": 4, "disagree": 0}, "on_each_pair's_order": {"agree": 6, "disagree": 0}, "mean_difference": 32.1, "mean_absolute_difference_as_percent_of_the_mean_size": 8.0, "mean_absolute_difference_in_changes_between_members_as_percent_of_their_mean_size": 2.2}, "HSE06 against r²SCAN+rVV10": {"on_each_member's_sign": {"agree": 4, "disagree": 0}, "on_each_pair's_order": {"agree": 6, "disagree": 0}, "mean_difference": 31.2, "mean_absolute_difference_as_percent_of_the_mean_size": 7.8, "mean_absolute_difference_in_changes_between_members_as_percent_of_their_mean_size": 1.9}}}, {"quantity": "the film's gap, in eV", "methods_and_checks": ["Single points, in VASP unless another code is named, on r²SCAN+rVV10 structures that the learned potential PET-MAD searched, at 0 K with static nuclei. One-shot HSE06 is HSE06's energy and levels on r²SCAN+rVV10's orbitals, without self-consistency. The crystals' ionisation energies in HSE06, one-shot or self-consistent, against 9 from photoemission on oxides and GaN: 7% off on average (our mark is 10%), and 3 are too large in size; the changes between them are 71% off (mark 50%), and 24 of 27 go the right way. This missed our marks. A search with twice the effort, from another seed, found a lower form, by over 0.02 J/m², in 3 of 34 films with an ending or moved ions that keep their phase. The largest gain was 0.09 J/m², or 8% of their mean surface energy. The records give the forms so found, but a film with no such start may have missed as much. One-shot gaps are wider than self-consistent ones by 10% in TiO2, 32% in CeO2, and within 5% of them in our other compounds that had both."], "members": [{"member": "2 layers", "note": "A film that we count as having left this phase is 0.24 J/m² lower in r²SCAN+rVV10. Any faces with which it leaves its phase are passed over, so its faces needn't be those that it has at other thicknesses. Its polar shift is only rough, and can be off by up to 40% of the crystal's. It's taken from its middle cations' bonded anions alone, as the film is too thin or too rearranged for their whole cages.", "r²SCAN+rVV10": 5.54, "one-shot HSE06": 6.86, "HSE06": 6.77}, {"member": "4 layers", "r²SCAN+rVV10": 5.19, "one-shot HSE06": 6.47, "HSE06": 6.38}, {"member": "6 layers", "note": "The bare film that its change counts from is only metastable, 0.06 J/m² over one that has left the phase, in r²SCAN+rVV10.", "r²SCAN+rVV10": 5.09, "one-shot HSE06": 6.35, "HSE06": 6.26}, {"member": "8 layers", "r²SCAN+rVV10": 5.04, "one-shot HSE06": 6.3, "HSE06": 6.21}], "agreement": {"margin": 0.05, "all methods": {"on_each_member's_sign": {"agree": 4, "disagree": 0}, "on_each_pair's_order": {"agree": 5, "disagree": 0, "too_close_to_tell": 1}}, "one-shot HSE06 against r²SCAN+rVV10": {"on_each_member's_sign": {"agree": 4, "disagree": 0}, "on_each_pair's_order": {"agree": 5, "disagree": 0, "too_close_to_tell": 1}, "mean_difference": 1.28, "mean_absolute_difference_as_percent_of_the_mean_size": 24.5, "mean_absolute_difference_in_changes_between_members_as_percent_of_their_mean_size": 12.5}, "HSE06 against r²SCAN+rVV10": {"on_each_member's_sign": {"agree": 4, "disagree": 0}, "on_each_pair's_order": {"agree": 5, "disagree": 0, "too_close_to_tell": 1}, "mean_difference": 1.19, "mean_absolute_difference_as_percent_of_the_mean_size": 22.8, "mean_absolute_difference_in_changes_between_members_as_percent_of_their_mean_size": 12.5}}}, {"quantity": "the crystal's ionisation energy through the film's faces, as their mean, in eV", "methods_and_checks": ["Single points, in VASP unless another code is named, on r²SCAN+rVV10 structures that the learned potential PET-MAD searched, at 0 K with static nuclei. One-shot HSE06 is HSE06's energy and levels on r²SCAN+rVV10's orbitals, without self-consistency. The crystals' ionisation energies in HSE06, one-shot or self-consistent, against 9 from photoemission on oxides and GaN: 7% off on average (our mark is 10%), and 3 are too large in size; the changes between them are 71% off (mark 50%), and 24 of 27 go the right way. This missed our marks. A search with twice the effort, from another seed, found a lower form, by over 0.02 J/m², in 3 of 34 films with an ending or moved ions that keep their phase. The largest gain was 0.09 J/m², or 8% of their mean surface energy. The records give the forms so found, but a film with no such start may have missed as much. One-shot gaps are wider than self-consistent ones by 10% in TiO2, 32% in CeO2, and within 5% of them in our other compounds that had both."], "members": [{"member": "2 layers", "note": "A film that we count as having left this phase is 0.24 J/m² lower in r²SCAN+rVV10. Any faces with which it leaves its phase are passed over, so its faces needn't be those that it has at other thicknesses. Its polar shift is only rough, and can be off by up to 40% of the crystal's. It's taken from its middle cations' bonded anions alone, as the film is too thin or too rearranged for their whole cages.", "r²SCAN+rVV10": 9.7, "one-shot HSE06": 10.45, "HSE06": 10.58}, {"member": "4 layers", "r²SCAN+rVV10": 9.48, "one-shot HSE06": 10.24, "HSE06": 10.36}, {"member": "6 layers", "note": "The bare film that its change counts from is only metastable, 0.06 J/m² over one that has left the phase, in r²SCAN+rVV10.", "r²SCAN+rVV10": 9.46, "one-shot HSE06": 10.22, "HSE06": 10.34}, {"member": "8 layers", "r²SCAN+rVV10": 9.46, "one-shot HSE06": 10.22, "HSE06": 10.34}], "agreement": {"margin": 0.05, "all methods": {"on_each_member's_sign": {"agree": 4, "disagree": 0}, "on_each_pair's_order": {"agree": 3, "disagree": 0, "too_close_to_tell": 3}}, "one-shot HSE06 against r²SCAN+rVV10": {"on_each_member's_sign": {"agree": 4, "disagree": 0}, "on_each_pair's_order": {"agree": 3, "disagree": 0, "too_close_to_tell": 3}, "mean_difference": 0.757, "mean_absolute_difference_as_percent_of_the_mean_size": 8.0, "mean_absolute_difference_in_changes_between_members_as_percent_of_their_mean_size": 4.1}, "HSE06 against r²SCAN+rVV10": {"on_each_member's_sign": {"agree": 4, "disagree": 0}, "on_each_pair's_order": {"agree": 3, "disagree": 0, "too_close_to_tell": 3}, "mean_difference": 0.88, "mean_absolute_difference_as_percent_of_the_mean_size": 9.2, "mean_absolute_difference_in_changes_between_members_as_percent_of_their_mean_size": 0.0}}}, {"quantity": "the mean surface stress, in N/m", "methods_and_checks": ["Single points, in VASP unless another code is named, on r²SCAN+rVV10 structures that the learned potential PET-MAD searched, at 0 K with static nuclei. One-shot HSE06 is HSE06's energy and levels on r²SCAN+rVV10's orbitals, without self-consistency. It hasn't been checked against measurements. A search with twice the effort, from another seed, found a lower form, by over 0.02 J/m², in 3 of 34 films with an ending or moved ions that keep their phase. The largest gain was 0.09 J/m², or 8% of their mean surface energy. The records give the forms so found, but a film with no such start may have missed as much."], "members": [{"member": "2 layers", "note": "A film that we count as having left this phase is 0.24 J/m² lower in r²SCAN+rVV10. Any faces with which it leaves its phase are passed over, so its faces needn't be those that it has at other thicknesses. Its polar shift is only rough, and can be off by up to 40% of the crystal's. It's taken from its middle cations' bonded anions alone, as the film is too thin or too rearranged for their whole cages.", "r²SCAN+rVV10": 0.0}, {"member": "4 layers", "r²SCAN+rVV10": -0.07}, {"member": "6 layers", "note": "The bare film that its change counts from is only metastable, 0.06 J/m² over one that has left the phase, in r²SCAN+rVV10.", "r²SCAN+rVV10": -0.01}, {"member": "8 layers", "r²SCAN+rVV10": -0.08}]}, {"quantity": "the polar shift in the film's middle, as a percentage of the crystal's", "methods_and_checks": ["Single points, in VASP unless another code is named, on r²SCAN+rVV10 structures that the learned potential PET-MAD searched, at 0 K with static nuclei. One-shot HSE06 is HSE06's energy and levels on r²SCAN+rVV10's orbitals, without self-consistency. It hasn't been checked against measurements. A search with twice the effort, from another seed, found a lower form, by over 0.02 J/m², in 3 of 34 films with an ending or moved ions that keep their phase. The largest gain was 0.09 J/m², or 8% of their mean surface energy. The records give the forms so found, but a film with no such start may have missed as much."], "members": [{"member": "2 layers", "note": "A film that we count as having left this phase is 0.24 J/m² lower in r²SCAN+rVV10. Any faces with which it leaves its phase are passed over, so its faces needn't be those that it has at other thicknesses. Its polar shift is only rough, and can be off by up to 40% of the crystal's. It's taken from its middle cations' bonded anions alone, as the film is too thin or too rearranged for their whole cages."}, {"member": "4 layers", "r²SCAN+rVV10": 101.0}, {"member": "6 layers", "note": "The bare film that its change counts from is only metastable, 0.06 J/m² over one that has left the phase, in r²SCAN+rVV10.", "r²SCAN+rVV10": 101.0}, {"member": "8 layers", "r²SCAN+rVV10": 101.0}]}, {"quantity": "the energy of the change from the bare film, against free HF and H2O at 0 K, in eV for each (O replaced by 2 F)", "methods_and_checks": ["Single points, in VASP unless another code is named, on r²SCAN+rVV10 structures that the learned potential PET-MAD searched, at 0 K with static nuclei. One-shot HSE06 is HSE06's energy and levels on r²SCAN+rVV10's orbitals, without self-consistency. It hasn't been checked against measurements. A search with twice the effort, from another seed, found a lower form, by over 0.02 J/m², in 3 of 34 films with an ending or moved ions that keep their phase. The largest gain was 0.09 J/m², or 8% of their mean surface energy. The records give the forms so found, but a film with no such start may have missed as much."], "members": [{"member": "4 layers", "r²SCAN+rVV10": -2.382, "r²SCAN": -2.279, "PBEsol": -2.058, "LDA": -2.386, "one-shot HSE06": -2.019, "HSE06": -2.017}, {"member": "6 layers", "note": "The bare film that its change counts from is only metastable, 0.06 J/m² over one that has left the phase, in r²SCAN+rVV10.", "r²SCAN+rVV10": -2.417, "r²SCAN": -2.315, "PBEsol": -2.088, "LDA": -2.41, "one-shot HSE06": -2.055, "HSE06": -2.052}, {"member": "8 layers", "r²SCAN+rVV10": -2.424, "r²SCAN": -2.322, "PBEsol": -2.093, "LDA": -2.415, "one-shot HSE06": -2.063, "HSE06": -2.061}], "agreement": {"margin": 0.03, "all methods": {"on_each_member's_sign": {"agree": 3, "disagree": 0}, "on_each_pair's_order": {"agree": 0, "disagree": 0, "too_close_to_tell": 3}}, "r²SCAN against r²SCAN+rVV10": {"on_each_member's_sign": {"agree": 3, "disagree": 0}, "on_each_pair's_order": {"agree": 2, "disagree": 0, "too_close_to_tell": 1}, "mean_difference": 0.102, "mean_absolute_difference_as_percent_of_the_mean_size": 4.3, "mean_absolute_difference_in_changes_between_members_as_percent_of_their_mean_size": null}, "PBEsol against r²SCAN+rVV10": {"on_each_member's_sign": {"agree": 3, "disagree": 0}, "on_each_pair's_order": {"agree": 1, "disagree": 0, "too_close_to_tell": 2}, "mean_difference": 0.328, "mean_absolute_difference_as_percent_of_the_mean_size": 13.6, "mean_absolute_difference_in_changes_between_members_as_percent_of_their_mean_size": null}, "LDA against r²SCAN+rVV10": {"on_each_member's_sign": {"agree": 3, "disagree": 0}, "on_each_pair's_order": {"agree": 0, "disagree": 0, "too_close_to_tell": 3}, "mean_difference": 0.004, "mean_absolute_difference_as_percent_of_the_mean_size": 0.3, "mean_absolute_difference_in_changes_between_members_as_percent_of_their_mean_size": null}, "one-shot HSE06 against r²SCAN+rVV10": {"on_each_member's_sign": {"agree": 3, "disagree": 0}, "on_each_pair's_order": {"agree": 2, "disagree": 0, "too_close_to_tell": 1}, "mean_difference": 0.362, "mean_absolute_difference_as_percent_of_the_mean_size": 15.0, "mean_absolute_difference_in_changes_between_members_as_percent_of_their_mean_size": null}, "HSE06 against r²SCAN+rVV10": {"on_each_member's_sign": {"agree": 3, "disagree": 0}, "on_each_pair's_order": {"agree": 2, "disagree": 0, "too_close_to_tell": 1}, "mean_difference": 0.364, "mean_absolute_difference_as_percent_of_the_mean_size": 15.1, "mean_absolute_difference_in_changes_between_members_as_percent_of_their_mean_size": null}}}]}